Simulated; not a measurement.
{"title": "GeH₄(g) → GeH₃* + H*, at the two atoms of one dimer (bare Si and bare Si) on otherwise Cl-covered Si(001)-2×1", "sort": "dissociative adsorption", "process": "epitaxy on Si from the vapour, or its doping, pretreatment or contamination", "equation": "GeH₄(g) → GeH₃* + H*", "surface": "Cl-covered Si(001)-2×1: rows of dimers, eight to a cell. Each dangling bond bears Cl, except at the reacting site. The site is the two atoms of one dimer (Si and Si), which are bare. What it costs to uncover a site isn't counted. In the equation, * marks a group on the surface.", "molecules": ["germane"], "series": [{"series": "dissociative adsorption, as the cover of the other sites changes (reaction: GeH₄(g) → GeH₃* + H*; crystal: Si; face: (001)-2×1; at the two atoms of one dimer (bare Si and bare Si))", "what_changes": "the cover of the other sites", "here": "Cl"}, {"series": "dissociative adsorption, as the reaction changes (crystal: Si; face: (001)-2×1; cover of the other sites: Cl; at the two atoms of one dimer (bare Si and bare Si))", "what_changes": "the reaction", "here": "GeH₄(g) → GeH₃* + H*"}, {"series": "dissociative adsorption, as the crystal changes (reaction: GeH₄(g) → GeH₃* + H*; face: (001)-2×1; cover of the other sites: Cl; site: the two atoms of one dimer)", "what_changes": "the crystal", "here": "Si, at the two atoms of one dimer (bare Si and bare Si)"}], "method": {"slab": "The slab has 7 atomic layers, and was built at the bulk's r²SCAN+rVV10 lattice constants. Its lowest two layers are held, as is the underside's ending of H. The top's reconstruction and cover were chosen, and weren't tested against others. For this record DFT relaxed all but the 64 held atoms of the slab's 158 (Si₁₁₂H₃₂Cl₁₄), in a periodic cell of 15.37 by 15.37 Å at 90° (2.36 nm²) that is 25 Å high.", "dft": "Plane-wave PAW DFT in our DFT code, with a cutoff of 510 eV (around which the plane waves fade out), the single k-point (0.25, 0.25), Gaussian smearing of 0.02 eV and a dipole correction. Each gas is one molecule in a box, at the same cutoff. Structures were converged on r²SCAN+rVV10's own forces, to 0.03 eV/Å unless a doubt says otherwise, by our optimiser, in which a learned potential only chooses the next point. Each energy is then a single point with a search for lower electronic states, magnetic ones included. The values in HSE06-D3(BJ), rev-vdW-DF2 and RPBE are such single points on r²SCAN+rVV10's structures, and not those methods' own minima or saddles. RPBE has no dispersion term, so can put a state that dispersion binds, as it does a large adsorbed molecule, far too high.", "search": "Paths were searched with the potential PET-MAD (PET-MAD-S 1.6, learned from r²SCAN without spin), with D3(BJ) added. From 2 choices of reacting atoms it relaxed 97 poses with the bonds half made, tried to climb from 3 of them to saddles, and drove the bonds from 10 other starts, and found 9 paths, repeats included. 4 of the lowest paths were then tried in DFT. The record gives one that runs downhill from the gas if there is one, and otherwise the lowest, preferring those without side reactions. Each saddle has a negative curvature in DFT, and was followed down on both sides. A lower path, or another reaction altogether, may exist. Any barrier between the gas and the path's start wasn't searched for in DFT.", "clusters": "A value “on a cluster” is the slab's in HSE06-D3(BJ), plus the named method's less HSE06-D3(BJ)'s on H16GeSi9, which is cut from each structure around the reacting atoms, with H on its 12 cut bonds. A gas is its own cluster. Those runs are our DFT code's, all-electron and scalar-relativistic, with the functionals in x2c-TZVPPall with added diffuse functions, and with no counterpoise correction. CCSD(T) is on restricted Hartree–Fock orbitals, with a frozen core and frozen natural orbitals, in x2c-TZVPPall, and MP2 adds the step to x2c-QZVPPall with diffuse functions, without extrapolating. Whatever the cluster leaves out, such as most of a molecule's binding by dispersion, stays the hybrid's. As a test of the cut, the change from r²SCAN+rVV10 to HSE06-D3(BJ) in the barrier differs by 0.01 eV between cluster and slab, or 4% of that value.", "zero_point_terms": "They are harmonic, from the vibrations of 11 atoms at and around the reacting bonds, with all the others held. Each is for r²SCAN+rVV10's own states, and needn't suit a method whose value is between others.", "warnings": "The optimiser's points go through the program's interface for dynamics, which can warn of a trajectory's energy whenever the search jumps to an unrelated structure. A real change of electronic state at a given structure shows against its single point, and is then listed as a doubt."}, "known_errors": ["This sort of step missed our check against measurements. Against 3 measured activation energies of hydrides' and HCl's sticking on Si(001) and Ge(001), with zero-point terms added and the lowest of our mechanisms for each, r²SCAN+rVV10 was off by 0.33 eV on average (98% of their mean size), and too low in each. On the same structures the error was 0.26 eV (77%) in HSE06-D3(BJ), 0.21 eV (62%) in rev-vdW-DF2, 0.19 eV (57%) in RPBE. An apparent activation energy of sticking is only a rough measure of the saddle's energy from the gas.", "In 94 random steps of this kind, a second search with two to four times the tries found a path more than 0.1 eV lower, or one with no barrier, in 6, where barriers averaged 1.0 eV. Six slower ones hadn't ended, and neither search can find a mechanism that wasn't among its routes.", "On our structures, mostly of non-metals, VASP's single points repeated 133 of r²SCAN+rVV10's barriers to 0.008 eV on average (1% of their mean size), and 159 reaction energies to 0.012 eV (1%). A finer k-mesh moved such values by under 0.01 eV on average (under 1%), and by 0.17 eV at most.", "Energies are electronic ones, extrapolated to no smearing, with no zero-point, thermal or entropy terms and no spin–orbit coupling. They hold for this slab and coverage, and the slab's size wasn't varied for this case."], "reacting_bonds": {"site_and_mechanism": "GeH₃ goes to a surface Si atom and H to the other", "bonds_to_form": ["Ge159–Si11", "H160–Si12"], "bonds_to_break": ["Ge159–H160"]}, "outcome": "One saddle was found on the path.", "values": [{"quantity": "barrier", "definition": "The energy of the saddle less that of the path's start.", "eV": {"r²SCAN+rVV10": 0.28, "CCSD(T) on a cluster": 0.39, "HSE06-D3(BJ)": 0.27, "rev-vdW-DF2": 0.3, "RPBE": 0.28, "ωB97M-V on a cluster": 0.39}, "agreement": "The slab's 3 methods with dispersion span 0.03 eV, or 11% of r²SCAN+rVV10's value.", "zero_point_term_to_add_eV": {"r²SCAN+rVV10": -0.03}}, {"quantity": "saddle's energy from the gas", "definition": "The energy of the saddle less that of the reactants apart. It's negative where the saddle lies below the gas's level.", "eV": {"r²SCAN+rVV10": -0.32, "CCSD(T) on a cluster": -0.17, "HSE06-D3(BJ)": -0.45, "rev-vdW-DF2": -0.28, "RPBE": 0.2, "ωB97M-V on a cluster": -0.27}, "agreement": "The slab's 3 methods with dispersion agree on the sign, and span 0.17 eV, or 53% of r²SCAN+rVV10's value. RPBE, without dispersion, has the opposite sign to r²SCAN+rVV10.", "zero_point_term_to_add_eV": {"r²SCAN+rVV10": 0.01}}, {"quantity": "reverse barrier", "definition": "The energy of the saddle less that of the path's end.", "eV": {"r²SCAN+rVV10": 2.23, "CCSD(T) on a cluster": 2.4, "HSE06-D3(BJ)": 2.18, "rev-vdW-DF2": 2.04, "RPBE": 1.99, "ωB97M-V on a cluster": 2.34}, "agreement": "The slab's 3 methods with dispersion span 0.19 eV, or 9% of r²SCAN+rVV10's value.", "zero_point_term_to_add_eV": {"r²SCAN+rVV10": -0.05}}, {"quantity": "adsorption energy", "definition": "The energy of the path's start less that of the reactants apart. It's negative where the gas binds, before it reacts. Only places near the reacting sites were searched.", "eV": {"r²SCAN+rVV10": -0.6, "CCSD(T) on a cluster": -0.56, "HSE06-D3(BJ)": -0.73, "rev-vdW-DF2": -0.58, "RPBE": -0.08, "ωB97M-V on a cluster": -0.67}, "agreement": "The slab's 3 methods with dispersion agree on the sign, and span 0.15 eV, or 25% of r²SCAN+rVV10's value. RPBE, without dispersion, has the same sign as r²SCAN+rVV10.", "zero_point_term_to_add_eV": {"r²SCAN+rVV10": 0.04}}, {"quantity": "reaction energy", "definition": "The energy of the path's end less that of the reactants apart. It's negative where the step releases energy. The product is the minimum in which this path ends, and may not be the lowest.", "eV": {"r²SCAN+rVV10": -2.55, "CCSD(T) on a cluster": -2.57, "HSE06-D3(BJ)": -2.64, "rev-vdW-DF2": -2.32, "RPBE": -1.79, "ωB97M-V on a cluster": -2.61}, "agreement": "The slab's 3 methods with dispersion agree on the sign, and span 0.32 eV, or 13% of r²SCAN+rVV10's value. RPBE, without dispersion, has the same sign as r²SCAN+rVV10.", "zero_point_term_to_add_eV": {"r²SCAN+rVV10": 0.07}}], "rate_constants": {"about": "log₁₀ of rates in s⁻¹ over one saddle at one site, by harmonic transition-state theory. Each takes its method's energies, and r²SCAN+rVV10's quantum vibrations of the atoms that the zero-point terms cover, with those under 50 cm⁻¹ raised to that. The spread is that of the methods with dispersion. It isn't the whole error, since tunnelling, other paths, anharmonic motion and the other atoms' entropy are left out. None is given where a barrier is too low for the theory, or from a molecule that the method binds by under 3kT. They haven't been checked against measurements, and aren't rates of growth or etching.", "tables": [{"of": "From the gas over the saddle. It's for a free site and an ideal gas at 1 Torr, and holds while adsorbed molecules mostly desorb again. None is given where they would mostly fill the site.", "rates": [{"celsius": 400, "log10_per_second": {"r²SCAN+rVV10": 4.6, "CCSD(T) on a cluster": 3.5, "HSE06-D3(BJ)": null, "rev-vdW-DF2": 4.3, "RPBE": 0.7, "ωB97M-V on a cluster": 4.3}}, {"celsius": 600, "log10_per_second": {"r²SCAN+rVV10": 4.2, "CCSD(T) on a cluster": 3.4, "HSE06-D3(BJ)": null, "rev-vdW-DF2": 4.0, "RPBE": 1.3, "ωB97M-V on a cluster": 4.0}}, {"celsius": 800, "log10_per_second": {"r²SCAN+rVV10": 4.0, "CCSD(T) on a cluster": 3.4, "HSE06-D3(BJ)": null, "rev-vdW-DF2": 3.9, "RPBE": 1.6, "ωB97M-V on a cluster": 3.8}}, {"celsius": 1000, "log10_per_second": {"r²SCAN+rVV10": 3.9, "CCSD(T) on a cluster": 3.4, "HSE06-D3(BJ)": 4.5, "rev-vdW-DF2": 3.8, "RPBE": 1.9, "ωB97M-V on a cluster": 3.8}, "spread_in_decades": 1.1}]}, {"of": "From the path's start over the saddle. The molecule can desorb instead, so this doesn't rank gases by how readily they react.", "rates": [{"celsius": 400, "log10_per_second": {"r²SCAN+rVV10": 10.4, "CCSD(T) on a cluster": 9.6, "HSE06-D3(BJ)": 10.4, "rev-vdW-DF2": 10.2, "RPBE": null, "ωB97M-V on a cluster": 9.6}, "spread_in_decades": 0.8}, {"celsius": 600, "log10_per_second": {"r²SCAN+rVV10": 10.8, "CCSD(T) on a cluster": 10.2, "HSE06-D3(BJ)": 10.9, "rev-vdW-DF2": 10.7, "RPBE": null, "ωB97M-V on a cluster": 10.2}, "spread_in_decades": 0.7}, {"celsius": 800, "log10_per_second": {"r²SCAN+rVV10": 11.1, "CCSD(T) on a cluster": 10.6, "HSE06-D3(BJ)": 11.2, "rev-vdW-DF2": 11.0, "RPBE": null, "ωB97M-V on a cluster": 10.6}, "spread_in_decades": 0.6}, {"celsius": 1000, "log10_per_second": {"r²SCAN+rVV10": 11.3, "CCSD(T) on a cluster": 10.9, "HSE06-D3(BJ)": 11.4, "rev-vdW-DF2": 11.2, "RPBE": null, "ωB97M-V on a cluster": 10.9}, "spread_in_decades": 0.5}]}, {"of": "Backwards from the path's end over the saddle.", "rates": [{"celsius": 400, "log10_per_second": {"r²SCAN+rVV10": -3.5, "CCSD(T) on a cluster": -4.7, "HSE06-D3(BJ)": -3.1, "rev-vdW-DF2": -2.1, "RPBE": -1.6, "ωB97M-V on a cluster": -4.2}, "spread_in_decades": 2.6}, {"celsius": 600, "log10_per_second": {"r²SCAN+rVV10": 0.3, "CCSD(T) on a cluster": -0.6, "HSE06-D3(BJ)": 0.6, "rev-vdW-DF2": 1.4, "RPBE": 1.7, "ωB97M-V on a cluster": -0.3}, "spread_in_decades": 2.0}, {"celsius": 800, "log10_per_second": {"r²SCAN+rVV10": 2.7, "CCSD(T) on a cluster": 1.9, "HSE06-D3(BJ)": 2.9, "rev-vdW-DF2": 3.6, "RPBE": 3.8, "ωB97M-V on a cluster": 2.2}, "spread_in_decades": 1.7}, {"celsius": 1000, "log10_per_second": {"r²SCAN+rVV10": 4.3, "CCSD(T) on a cluster": 3.7, "HSE06-D3(BJ)": 4.5, "rev-vdW-DF2": 5.1, "RPBE": 5.3, "ωB97M-V on a cluster": 3.9}, "spread_in_decades": 1.4}]}]}, "notes": ["HSE06-D3(BJ)'s values, and those on a cluster that build on them, are less sure, since the program warned of the surface before the step (dispersion reference change)."], "states": {"about": "All of these are r²SCAN+rVV10's, unless a key names another method. An atom's number is its place in the cell, and a bonded neighbour is any atom within about 1.3 times the sum of the covalent radii, which at a saddle can be a mere contact. Energies count from the surface before the step, with any arriving gas far away. An imaginary wavenumber is from DFT's curvature along a direction that the optimiser's model gave, so its size is a lower limit. Stiff vibrations are the harmonic ones above 1300 cm⁻¹, of the atoms around the reacting bonds alone. Bader's charges are left out where their basins were doubtful, and on a slab with covalent bonds between like atoms, where their signs can mislead. Löwdin's are on another scale, and are too positive by the electrons that their orbitals miss, as their mean shows. A slab's gap and edges are those of the whole thin slab at its k-points, surface states and underside included, so they aren't the material's own. Those points omit Γ, so they can overstate even the slab's gap, and serve only to compare states. Where a molecule has no bound empty level, its LUMO is a state of its box. The dipole is the whole cell's, and is positive where its positive end is on top.", "in_order": [{"state": "the surface before the step", "is": "a minimum", "bonded_neighbours_Å": {"Si11": "Si12 2.30, Si27 2.38, Si23 2.38", "Si12": "Si11 2.30, Si28 2.33, Si24 2.33"}, "loewdin_charges_e": {"Si11": -0.08, "Si12": 0.24, "mean of all atoms": 0.04}, "gap_eV": {"r²SCAN+rVV10": 1.18, "HSE06-D3(BJ)": 1.57}, "band_edges_from_the_vacuum_eV": {"r²SCAN+rVV10": {"highest_filled": -6.08, "lowest_empty": -4.9}, "HSE06-D3(BJ)": {"highest_filled": -6.34, "lowest_empty": -4.77}}, "dipole_e_Å": -1.12}, {"state": "the arriving gas", "is": "a molecule of GeH₄", "lengths_Å": {"Ge159–H160": 1.52}, "stiff_vibrations_per_cm": [2165, 2175, 2176, 2176], "bonded_neighbours_Å": {"Ge159": "H160 1.52, H163 1.52, H162 1.52, H161 1.52", "H160": "Ge159 1.52"}, "loewdin_charges_e": {"Ge159": 0.39, "H160": -0.04, "mean of all atoms": 0.04}, "homo_lumo_gap_eV": {"r²SCAN+rVV10": 8.5, "HSE06-D3(BJ)": 8.66}}, {"state": "the path's start", "is": "a minimum", "energy_eV": -0.6, "lengths_Å": {"Ge159–Si11": 3.7, "H160–Si12": 1.74, "Ge159–H160": 1.63}, "stiff_vibrations_per_cm": [1706, 2156, 2216, 2235], "bonded_neighbours_Å": {"Si11": "Si12 2.39, Si23 2.39, Si27 2.39", "Si12": "H160 1.74, Si28 2.35, Si24 2.35, Si11 2.39", "Ge159": "H161 1.51, H162 1.51, H163 1.52, H160 1.63", "H160": "Ge159 1.63, Si12 1.74"}, "loewdin_charges_e": {"Si11": -0.18, "Si12": 0.24, "Ge159": 0.55, "H160": -0.07, "mean of all atoms": 0.04}, "gap_eV": {"r²SCAN+rVV10": 1.45, "HSE06-D3(BJ)": 1.86}, "dipole_e_Å": -0.67}, {"state": "the saddle", "is": "a saddle", "energy_eV": -0.32, "lengths_Å": {"Ge159–Si11": 3.02, "H160–Si12": 1.57, "Ge159–H160": 1.87}, "angles_deg": {"H160–Ge159–Si11": 75, "Ge159–H160–Si12": 118}, "imaginary_wavenumber_per_cm": 212, "stiff_vibrations_per_cm": [1781, 2100, 2163, 2209], "bonded_neighbours_Å": {"Si11": "Si23 2.38, Si27 2.38, Si12 2.39", "Si12": "H160 1.57, Si28 2.35, Si24 2.35, Si11 2.39, Ge159 2.95", "Ge159": "H161 1.51, H162 1.51, H163 1.53, H160 1.87, Si12 2.95", "H160": "Si12 1.57, Ge159 1.87"}, "loewdin_charges_e": {"Si11": -0.18, "Si12": 0.21, "Ge159": 0.54, "H160": -0.04, "mean of all atoms": 0.04}, "gap_eV": {"r²SCAN+rVV10": 1.45, "HSE06-D3(BJ)": 1.84}, "dipole_e_Å": -0.73}, {"state": "the path's end", "is": "a minimum", "energy_eV": -2.55, "lengths_Å": {"Ge159–Si11": 2.4, "H160–Si12": 1.49, "Ge159–H160": 3.94}, "stiff_vibrations_per_cm": [2140, 2173, 2182, 2183], "bonded_neighbours_Å": {"Si11": "Si27 2.36, Si23 2.36, Si12 2.42, Ge159 2.40", "Si12": "H160 1.49, Si24 2.36, Si28 2.36, Si11 2.42", "Ge159": "H161 1.52, H162 1.52, H163 1.52, Si11 2.40", "H160": "Si12 1.49"}, "loewdin_charges_e": {"Si11": 0.04, "Si12": 0.17, "Ge159": 0.27, "H160": -0.02, "mean of all atoms": 0.04}, "gap_eV": {"r²SCAN+rVV10": 1.84, "HSE06-D3(BJ)": 2.31}, "dipole_e_Å": -1.0}]}, "structures": {"about": "Positions in Å of the reacting groups and the atoms that hold them, with the vacuum along +z. The slab is periodic in its plane, so two bonded atoms may be printed a cell apart. The minima and saddles are r²SCAN+rVV10's.", "the path's start": "Si11 8.20 7.69 15.30; Si12 10.53 7.69 14.75; Si23 7.80 5.86 13.81; Si24 11.42 5.75 13.75; Si27 7.80 9.51 13.81; Si28 11.42 9.62 13.74; Ge159 10.93 7.70 17.80; H160 11.43 7.69 16.24; H161 10.11 8.97 17.93; H162 10.15 6.42 17.95; H163 12.28 7.73 18.50", "the saddle": "Si11 8.27 7.69 15.21; Si12 10.63 7.69 14.80; Si23 7.79 5.84 13.79; Si24 11.42 5.75 13.73; Si27 7.79 9.54 13.79; Si28 11.42 9.63 13.73; Ge159 10.00 7.68 17.68; H160 11.21 7.69 16.26; H161 9.29 8.99 17.93; H162 9.30 6.36 17.93; H163 11.37 7.69 18.37", "the path's end": "Si11 8.38 7.69 15.06; Si12 10.80 7.69 15.01; Si23 7.79 5.79 13.79; Si24 11.42 5.78 13.77; Si27 7.79 9.59 13.79; Si28 11.42 9.59 13.76; Ge159 7.53 7.72 17.31; H160 11.37 7.69 16.39; H161 6.64 8.93 17.49; H162 6.74 6.45 17.58; H163 8.73 7.81 18.25"}, "run_times": ["relaxations with the learned potential PET-MAD and D3(BJ) (158 atoms): 107 s on 8 vCPUs (AMD EPYC).", "search for the step's paths with the learned potential PET-MAD and D3(BJ) (163 atoms): 2,463 s on 16 vCPUs (AMD EPYC).", "r²SCAN+rVV10 relaxation in our DFT code, with the learned potential PET-MAD choosing the steps, 2 runs (158 to 163 atoms): 70 to 156 s each on 16 vCPUs (AMD EPYC).", "r²SCAN+rVV10 single point in our DFT code, with a search for lower electronic states, 5 runs (158 to 163 atoms): 149 to 164 s each on 16 vCPUs (AMD EPYC).", "r²SCAN+rVV10 relaxation of a molecule in our DFT code, with the learned potential PET-MAD choosing the steps (5 atoms): 18 s on 8 vCPUs (AMD EPYC).", "r²SCAN+rVV10 single point of a molecule in our DFT code, with a search for lower electronic states (5 atoms): 19 s on 8 vCPUs (AMD EPYC).", "r²SCAN+rVV10 search for saddles and their ends in our DFT code, with the learned potential PET-MAD choosing the steps (163 atoms): 1,470 s on 16 vCPUs (AMD EPYC).", "rev-vdW-DF2 single point of a molecule in our DFT code, with a search for lower electronic states (5 atoms): 11 s on 8 vCPUs (AMD EPYC).", "RPBE single point of a molecule in our DFT code, with a search for lower electronic states (5 atoms): 6 s on 8 vCPUs (AMD EPYC).", "HSE06-D3(BJ) single point of a molecule in our DFT code, with a search for lower electronic states (5 atoms): 16 s on 8 vCPUs (AMD EPYC).", "rev-vdW-DF2 single point in our DFT code, with a search for lower electronic states (158 atoms): 65 s on 16 vCPUs (AMD EPYC).", "RPBE single point in our DFT code, with a search for lower electronic states (158 atoms): 47 s on 16 vCPUs (AMD EPYC).", "HSE06-D3(BJ) single point in our DFT code, with a search for lower electronic states (158 atoms): 24 s on one H200.", "rev-vdW-DF2 single points on 3 structures in our DFT code, with a search for lower electronic states (163 atoms): 422 s on 16 vCPUs (AMD EPYC).", "RPBE single points on 3 structures in our DFT code, with a search for lower electronic states (163 atoms): 223 s on 16 vCPUs (AMD EPYC).", "HSE06-D3(BJ) single points on 3 structures in our DFT code, with a search for lower electronic states (163 atoms): 67 s on one H200.", "r²SCAN+rVV10 force constants by finite differences in our DFT code, 4 runs (158 to 163 atoms): 464 to 1,336 s each on 16 vCPUs (AMD EPYC).", "r²SCAN+rVV10 force constants by finite differences in our DFT code (5 atoms): 53 s on 8 vCPUs (AMD EPYC).", "single points of a molecule or a capped cluster in HSE06-D3(BJ), ωB97M-V, r²SCAN+rVV10, in a triple-zeta basis, in our DFT code, 5 runs (5 to 26 atoms): 4 to 52 s each on 8 vCPUs (AMD EPYC).", "CCSD(T) of a molecule or a capped cluster in a triple-zeta basis, with MP2 in a quadruple-zeta one, in our DFT code, 4 runs (21 to 26 atoms): 105 to 247 s each on 32 vCPUs (AMD EPYC).", "CCSD(T) of a molecule or a capped cluster in a triple-zeta basis, with MP2 in a quadruple-zeta one, in our DFT code (5 atoms): 5 s on 8 vCPUs (AMD EPYC)."]}